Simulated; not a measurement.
{"formula": "RbSrPuCl6", "space_group": "P-31c", "property": "magnetic ground state among collinear orders", "method": {"name": "r²SCAN+rVV10", "program": "dft", "known_error": "On compounds of Ce, Yb and the actinides in our tests, it told rightly whether a magnet has a net moment or is an antiferromagnet in 29 of 41, and gave moments to 30 of 43 that have no magnetic order."}, "notes": ["The moments are spins alone, and a site's is that within a sphere whose radius is about 0.4 of its atom's shortest bond.", "The values with spin–orbit coupling rest on a further run, with no atom moved and the spins started along c. All the others leave it out. A small change in an actinide's spin doesn't show that the coupling matters little.", "A partly filled 5f shell has several states in r²SCAN, and a calculation can end in one that is up to 0.1 eV per atom above the lowest, with another gap and another ranking of the magnetic orders.", "The moments on plutonium are the spins alone, without the orbital moment, which opposes the spin and is usually as large or larger. The real moments on plutonium, and their order, may be quite different, or they may vanish. With five 5f electrons plutonium's real moment is about 1 μB at most, and with six it is zero, so a larger spin here doesn't mean a larger real moment.", "r²SCAN puts the filled 5f levels of plutonium too high and the empty ones too low, so the real gap may be much wider than r²SCAN's, as it was by 1.5 to 2 eV in our tests of three dioxides.", "With spin–orbit coupling a gap in r²SCAN+rVV10 is usually too narrow, so it needn't be nearer the real one than the gap without."], "caution": "Some of these results are doubtful; see the notes after them.", "structure": {"cell": {"a": 7.451, "c": 12.915}, "sites": [["Rb", "2b", 0, 0, 0], ["Sr", "2c", "1/3", "2/3", 0.25], ["Pu", "2d", "2/3", "1/3", 0.25], ["Cl", "12i", 0.0158, 0.3779, 0.6324]], "relaxed_in": "r²SCAN+rVV10", "starting_structure": "a calculated one from the Alexandria database"}, "values": {"magnetic_order": "ferromagnetic", "kind_of_order_is_decided_in_this_method": false, "net_moment_μB_per_formula_unit": 5.0, "magnetisation_T": 0.19, "site_moments_μB": {"Pu": 4.71}, "with_spin_orbit": {"sizes_of_spin_moments_μB": {"Pu": 4.55}, "net_spin_moment_μB_per_formula_unit": 4.86}, "without_it_on_the_same_k_points": {"sizes_of_spin_moments_μB": {"Pu": 4.71}, "net_spin_moment_μB_per_formula_unit": 5.0}, "list_of_orders_from_another_structure_or_filling": [{"order": "spins opposed in none of the Pu–Pu pairs at 7.44 Å and all at 7.75 Å", "energy_meV_per_magnetic_atom": -0.2}, {"order": "spins opposed in all of the Pu–Pu pairs at 7.44 Å and all at 7.75 Å", "energy_meV_per_magnetic_atom": -0.1}, {"order": "spins opposed in all of the Pu–Pu pairs at 7.44 Å and none at 7.75 Å", "energy_meV_per_magnetic_atom": -0.1}, {"order": "parallel spins", "energy_meV_per_magnetic_atom": 0}]}, "ground_state": {"method": "r²SCAN+rVV10", "program": "dft", "energy_above_hull_meV_per_atom": 77}, "notes_on_the_results": {"notes": ["By their coarse meshes of k-points, the list's energies can be several meV off.", "The runs in the list of orders had another structure, spin state or filling of the orbitals than the ground state, so their energies don't measure the coupling of its spins.", "The magnetic order is undecided, since the lowest states are too close to rank with confidence. One of them has opposed spins and no net moment, and the values are for another. The spins lie 7.4 Å or more apart and hardly couple, so they would be paramagnetic at all but the lowest temperatures.", "This is the lowest state found from 14 collinear starts. The list's distances and energies, per Pu, are from rougher runs with fewer k-points, on one structure close to the final one. With the two compared states relaxed and with the full k-points, the best other state lies within 0.1 meV per Pu of it. The list leaves out further states, from +0.3 up.", "Parallel spins gain 289 meV per Pu on leaving the crystal's symmetry, under which the electrons share a degenerate level's orbitals equally. That comes from filling some of those orbitals rather than others, together with the distortion, and mostly from the filling if the atoms hardly move.", "Spin–orbit coupling, which the search of orders leaves out, splits an f shell's levels by itself, so the real crystal may gain nothing by distorting.", "A distortion to a lower symmetry strains the crystal by up to 0.4% and shifts atoms by up to 0.03 Å, which is averaged out in the structure that is given."]}}